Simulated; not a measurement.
{"formula": "BaNiPu2S4", "space_group": "Cmcm", "property": "relaxed structure and formation energy", "method": {"name": "r²SCAN", "program": "dft", "known_error": "On compounds of Pa to Cm in our tests, with or without rVV10, it missed over 50 measured formation enthalpies by 0.07 to 0.08 eV per atom and 147 volumes by 2.2% on average."}, "notes": ["A learned potential took the relaxation's first steps, and DFT finished it. No distortion of lower symmetry was looked for, except any that an order of spins or orbitals brings, so the crystal may be unstable against one.", "The hull is built from a list of measured and predicted phases of these elements, in the same method. Most of those were relaxed by a learned potential and then loosely by DFT, which in a few left the potential's cell as it was.", "In our tests the cohesive energies of 22 transition metals missed by 0.4 eV per atom on average, and a compound carries its elements' errors in proportion.", "In our tests the cohesive energies of Th to Cm missed by up to 1 eV per atom.", "The density takes Pu's mass number as 244.", "A label such as S1 counts that element's sites, in the structure's order.", "Our list of phases has no other structure of this formula, so none was compared.", "A partly filled 5f shell has several states in r²SCAN, and a calculation can end in one that is up to 0.1 eV per atom above the lowest, with another gap and another ranking of the magnetic orders. In our tests, r²SCAN's volumes for metals with moments on plutonium ran from 6% too small to 10% too large.", "The moments on plutonium are the spins alone, without the orbital moment, which opposes the spin and is usually as large or larger. The real moments on plutonium, and their order, may be quite different, and in many such metals they vanish. With five 5f electrons plutonium's real moment is about 1 μB at most, and with six it is zero, so a larger spin here doesn't mean a larger real moment.", "Plutonium has no stable isotope, so this crystal is radioactive.", "r²SCAN can give a metal moments that are too large, or that the real one lacks, and can choose the wrong order."], "caution": "Some of these results are doubtful; see the notes after them.", "values": {"formation_energy_eV_per_atom": -1.952, "energy_above_hull_meV_per_atom": 36, "cohesive_energy_eV_per_atom": 5.08, "band_gap_eV": 0.0, "states_at_fermi_level_per_eV_per_atom": 0.11, "unenhanced_sommerfeld_coefficient_mJ_per_K2_per_mol_of_atoms": 0.27, "density_g_per_cm3": 7.28, "volume_Å3_per_atom": 23.16, "magnetic_order": "antiferromagnetic", "kind_of_order_is_decided_in_this_method": true, "net_moment_μB_per_formula_unit": 0.0, "formation_energy_with_spin_orbit_eV_per_atom": -1.928, "band_gap_with_spin_orbit_eV": 0.0, "states_at_fermi_level_with_spin_orbit_per_eV_per_atom": null, "dimensions_of_bonding": 3, "is_polar": false, "nearest_neighbours_Å": {"Ni–S": 2.26, "Pu–S": 2.71, "Ba–S": 3.11}, "neighbours": {"Ba": "8 S (2 at 3.11, 4 at 3.23 and 2 at 3.67 Å) and 1 Ni at 3.61 Å", "Ni": "4 S (2 at 2.26 and 2 at 2.35 Å) [NiS₄ tetrahedron, angles 104 to 117°]", "Pu": "6 S at 2.71 to 2.84 Å [PuS₆ octahedron, angles 86 to 94°]", "S1": "4 Pu at 2.84 Å and 2 Ba at 3.67 Å", "S2": "2 Ni at 2.35 Å (117° apart), 2 Pu at 2.71 Å and 2 Ba at 3.11 Å", "S3": "1 Ni at 2.26 Å, 3 Pu (2 at 2.79 and 1 at 2.80 Å) and 2 Ba at 3.23 Å"}, "shortest_distances_of_other_pairs_Å": {"Ni–Pu": 3.28}, "lowest_mixture_of_other_formulas": [{"formula": "BaPu2S4", "space_group": "Pnma", "share_of_atoms": 0.875, "formation_energy_eV_per_atom": -2.272, "structure_is_by_analogy": true}, {"formula": "Ni", "share_of_atoms": 0.125}], "energy_above_that_mixture_meV_per_atom": 36}, "structure": {"cell": {"a": 4.007, "b": 13.611, "c": 13.587}, "sites": [["Ba", "4c", 0, 0.1027, 0.25], ["Ni", "4c", 0, 0.8373, 0.25], ["Pu", "8f", 0, 0.3648, 0.0609], ["S", "4a", 0, 0, 0], ["S", "4c", 0, 0.4281, 0.25], ["S", "8f", 0, 0.265, 0.6194]], "relaxed_in": "r²SCAN", "before_relaxation": {"source": "a calculated one from the Alexandria database", "space_group": "Cmcm", "cell": {"a": 4.004, "b": 13.445, "c": 13.5}, "sites": [["Ba", "4c", 0, 0.1032, 0.25], ["Ni", "4c", 0, 0.837, 0.25], ["Pu", "8f", 0, 0.3657, 0.0595], ["S", "4a", 0, 0, 0], ["S", "4c", 0, 0.4252, 0.25], ["S", "8f", 0, 0.2633, 0.6156]]}}, "notes_on_the_results": {"notes": ["The values with spin–orbit coupling rest on a further run, with no atom moved and the spins started along c. All the others leave it out. With Pa to Cm we haven't tested the coupling's effect on the formation energy against measurement, and it can differ much between functionals and between programs. The states vary steeply with energy near the Fermi level, so their average can be far from the density at that level itself.", "The states at the Fermi level are averaged over about 0.1 eV. Its bands overlap so little that this average may be what gives it most of them, so they and the Sommerfeld coefficient are only rough.", "Through its 8 S, Ba shares faces with 2 Ba, edges with 3 Ni and 10 Pu, and corners with 2 Ba, 2 Ni and 4 Pu. Through its 4 S, Ni shares edges with 3 Ba and 4 Pu, and corners with 2 Ba, 2 Ni (Ni–S–Ni 117°) and 2 Pu. Through its 6 S, Pu shares edges with 5 Ba, 2 Ni and 5 Pu, and corners with 2 Ba, 1 Ni and 3 Pu (Pu–S–Pu 143 to 180°).", "The formation energy is relative to bcc Ba, ferromagnetic fcc Ni, distorted δ-Pu (not its usual form, antiferromagnetic in r²SCAN, unlike the real metal) and orthorhombic S₈.", "Any gap is under 0.05 eV, as the valence and conduction bands touch or nearly do. They are at most 0.01 eV apart. DFT can miss strong correlation in the 5f bands of plutonium, so the real states at the Fermi level may be quite different.", "With spin–orbit coupling it has no gap, as the valence and conduction bands touch.", "Its bands, in r²SCAN, touch or overlap only slightly, and that functional can close a real gap."]}, "run_times": {"relaxation_and_ground_state": ["The learned potential PET-OMat, first guess at the structure, which DFT may not use (16 atoms): 8 s on 4 vCPUs (AMD EPYC).", "r²SCAN single point (16 atoms, 24 k-points, spin-polarised): 4.9 min on 4 vCPUs (AMD EPYC).", "r²SCAN single point, 25 runs (spin-polarised): from 44 s (16 atoms, 180 k-points, light settings) to 19 min (32 atoms, 90 k-points, light settings) on 16 vCPUs, summing to 75 min.", "r²SCAN relaxation, 3 runs (spin-polarised): from 2.7 min (16 atoms, 96 k-points, 2 steps) to 7.1 min (32 atoms, 48 k-points, 5 steps) on 16 vCPUs (AMD EPYC), summing to 15 min.", "r²SCAN single point with band energies, 2 runs (32 atoms, 126 k-points, spin-polarised): 99 s (bands at 4 k-points) and 3.1 min (bands at 78 k-points) on 16 vCPUs (AMD EPYC).", "r²SCAN single point with density of states (32 atoms, 32 k-points, 256-point k-mesh for the density of states, spin-polarised): 91 s on 16 vCPUs (AMD EPYC).", "r²SCAN+SOC single point with density of states (32 atoms, 32 k-points, 256-point k-mesh for the density of states): 40 min on 16 vCPUs (AMD EPYC).", "r²SCAN+SOC single point with band energies (32 atoms, 32 k-points, bands at 10 k-points): 19 min on 16 vCPUs (AMD EPYC).", "Together these used 41 vCPU-hours."]}}